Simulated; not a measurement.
{"formula": "Ag3NbTe4", "space_group": "P-43m", "property": "piezoelectric response", "method": {"name": "r²SCAN+rVV10, from the Berry phases and stresses of strained cells, the Born charges and the vibrations at Γ, at 0 K, with the response to a field in r²SCAN", "program": "dft", "known_error": "In our tests of r²SCAN on three crystals like wurtzite, d₃₃ was 2 to 20% from the measured one, and a soft crystal's coefficients, or those whose electrons' and atoms' parts largely cancel, can be much further off."}, "notes": ["The coefficients are the independent ones of one domain, in Voigt's notation, with x along a and y in the plane of a and b. e is for a held strain, and d for a free crystal. Both change sign in the inverted crystal.", "The values leave out spin–orbit coupling.", "The remaining notes are on the crystal's structure and ground state.", "r²SCAN+rVV10 puts Cu's and Ag's filled d levels too high, so such a compound's gap is typically 0.6 to 1.1 eV too narrow, and can close."], "values": {"largest_longitudinal_e_C_per_m2": 0.13, "largest_longitudinal_d_pC_per_N": 7.5, "largest_shear_d_pC_per_N": 13.0, "size_of_hydrostatic_d_pC_per_N": 0.0, "largest_longitudinal_g_mV_m_per_N": 108, "largest_thickness_coupling_k2_percent": 0.7, "largest_shear_thickness_coupling_k2_percent": 2.1, "largest_clamped_film_e31f_C_per_m2": 0.16, "largest_harvesting_figure_GPa": 0.35, "e_C_per_m2": {"e14": -0.11}, "d_pC_per_N": {"d14": -13.0}, "elastic_constants_GPa": {"C11": 45.2, "C12": 12.5, "C44": 8.6}}, "structure": {"cell": {"a": 6.336}, "sites": [["Ag", "3c", 0, 0.5, 0.5], ["Nb", "1b", 0.5, 0.5, 0.5], ["Te", "4e", 0.2533, 0.2533, 0.2533]], "relaxed_in": "r²SCAN+rVV10", "starting_structure": "a calculated one, made by putting other elements into a structure from the Materials Project or the Crystallography Open Database and relaxing it with the learned potential PET-OMat"}, "ground_state": {"method": "r²SCAN+rVV10", "program": "dft", "energy_above_hull_meV_per_atom": 9, "magnetic_order": "none"}, "notes_on_the_results": {"notes": ["The longitudinal e is largest in size along [111], at −0.13 C/m². Of that, +0.12 comes from the electrons with the atoms held, and −0.25 from the atoms' shifts, to which the vibration at 83 cm⁻¹ (53% Te and 42% Ag, by kinetic energy) gives −0.20.", "A plate's most nearly longitudinal thickness vibration has a coupling k² of up to 0.7%, with the plate's normal along [111]. Along it, the static permittivity with the cell held is 7.7, and the stiffness against stretching is 35 GPa. A shear thickness vibration's k² is up to 2.1%, with the normal along [110]. Its motion is along (x, y, z) = (0.00, 0.00, 1.00), with an e of 0.11 C/m² in size and a stiffness at zero field of 8.6 GPa. The static permittivity along that normal is 7.7.", "In a film that its substrate holds in the plane, the transverse coefficient e₃₁,f, which is the charge on its faces for a stretch in the plane, is up to 0.16 C/m² in size, with the film's normal along (x, y, z) = (0.41, 0.41, 0.82). With that normal, e₃₁,f is +0.16 C/m² for a stretch along (x, y, z) = (0.71, −0.71, 0.00), against +0.05 for one across that. Of the +0.16, −0.15 comes from the electrons with the atoms held, and +0.31 from the atoms' shifts, to which the vibration at 83 cm⁻¹ (53% Te and 42% Ag, by kinetic energy) gives +0.24. The harvesting figure e₃₁,f²/ε is up to 0.35 GPa, with the normal along (x, y, z) = (0.41, 0.41, 0.82), where the film's relative permittivity is 7.8.", "In size, the largest longitudinal d is 7.5 pC/N, along [111]. The largest voltage coefficient g of a plate with electrodes on its faces, which is d over the free crystal's permittivity, both along its normal, is 108 mV m/N, along [111]. The largest shear coefficient of any cut is 13.0 pC/N in size, with the field along [001], and the shear in the plane normal to the field. The crystal isn't polar, so an equal pressure on all sides gives no polarisation."]}, "run_times": {"this_property": ["r²SCAN+rVV10 finite-difference Γ-point phonons with their ground state (8 atoms, 54 k-points): 23 s on 16 vCPUs (AMD EPYC).", "r²SCAN DFPT permittivity and Born charges with their ground state (8 atoms, 54 k-points, further k-points of its own for the field's response): 31 s on 4 vCPUs (AMD EPYC).", "r²SCAN+rVV10 single point with Berry-phase polarisation, 3 runs (8 atoms, 6×6×6 k-mesh): 12 to 24 s each on 4 vCPUs (AMD EPYC), summing to 59 s.", "Together these used 12 vCPU-minutes."]}}